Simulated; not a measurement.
{"formula": "SrZnAsF", "space_group": "P4/nmm", "property": "point defect", "of": {"defect": "F vacancy"}, "method": {"name": "r²SCAN supercell at one k-point, searched from several starting structures in PBEsol, corrected for its size, and set against HSE06's band edges", "program": "VASP 6.6.1, with our DFT code for the band edges and the permittivity, and pydefect 0.10.1 for the correction", "known_error": "Seven anion vacancies' levels were 0.6 eV from measured ones on average; formation energies were 0.5 eV off for Schottky and Frenkel pairs, nearly all in halides, and a like calculation of neutral oxygen vacancies was 0.8 eV off."}, "notes": ["Charges from +1 to −1 were calculated, in a supercell of 64 atoms whose images lie 11.6 Å apart. There, at one mean-value k-point, away from Γ, VASP relaxed five defect structures with PBEsol, and then, with r²SCAN, the best at each charge that the defect held. A relaxation stops, often at its first step in the second functional, once it is predicted to gain under 4 meV more in the first or 8 meV in the second, and that gain is counted. One that runs out of steps may have up to 50 meV left. The size correction (after Kumagai and Oba) uses a static permittivity of 13.1 to 17.0 by axis."], "caution": "Some of these results are doubtful; see the notes after them.", "structure": {"origin_choice": 2, "cell": {"a": 4.099, "c": 9.124}, "sites": [["Sr", "2c", 0.25, 0.25, 0.3468], ["Zn", "2a", 0.75, 0.25, 0], ["As", "2c", 0.25, 0.25, 0.8318], ["F", "2b", 0.75, 0.25, 0.5]], "relaxed_in": "r²SCAN", "starting_structure": "a calculated one from the Materials Project"}, "values": {"host_band_gap_eV": 1.5, "stable_charges": [1, 0], "transition_levels": [{"charges": "+1/0", "above_valence_band_eV": 1.45, "below_conduction_band_eV": 0.06, "kind": "probably a shallow donor"}], "formation_energy_with_fermi_level_at_valence_band_top_eV": {"+1": -0.02, "0": 1.43}, "formation_energy_with_fermi_level_in_mid_gap_eV": 0.73, "growth_for_these_energies": {"favours_the_defect": "most", "chemical_potentials_from_elements_at_0_K_eV": {"F": -5.54}, "in_equilibrium_with": ["solid SrZn₂As₂ from the Materials Project", "solid Sr₄Zn₅₁ from the Materials Project", "solid Sr₂ZnAs₂ (structure by analogy)"]}, "opposite_growth": {"chemical_potentials_from_elements_at_0_K_eV": {"F": -4.7}, "in_equilibrium_with": ["solid SrF₂ from the Materials Project", "solid Zn₃As₂ from the Materials Project", "solid ZnAs₂ from the Materials Project"], "adds_to_formation_energy_eV": 0.84}, "unpaired_electrons": {"+1": 0, "0": 1}}, "ground_state": {"method": "r²SCAN", "program": "our DFT code", "energy_above_hull_meV_per_atom": 0, "magnetic_order": "none"}, "notes_on_the_results": {"notes": ["Aligned by the mean electrostatic potential, HSE06's valence-band top lies 0.22 eV below r²SCAN's, and its conduction-band bottom 0.21 eV above r²SCAN's, whose gap is 1.07 eV with the supercell's settings. Unless it is said below, a deep level stays put while those edges move, so its depth changes by that edge's shift.", "At a charge of 0 the electron has a wide orbital made of the band's own states, so that electron's energy is counted from the conduction-band bottom, and moves with it from r²SCAN to HSE06.", "At a charge of +1, its 4 nearest Sr (at first 2.48 Å away) move about 0.2 Å outwards, and its 4 nearest F (at first 2.90 Å away) move about 0.15 Å inwards. At a charge of 0, with one unpaired electron and 63% of the atoms' spin on four Sr, its 4 nearest Sr (at first 2.48 Å away) move about 0.05 Å outwards, and its 4 nearest F (at first 2.90 Å away) move by under 0.05 Å on average.", "F₂ is taken as no richer than at 1000 K and 1 bar, and all else is at 0 K. With the Fermi level less than 0.02 eV above the valence-band top its energy is below zero, so it would form until it had pushed the Fermi level back.", "The level (+1/0) is probably shallow, since nearly all of its depth is the correction for the cell's size.", "The remaining notes are on the crystal's structure and ground state.", "At its size, the gap in r²SCAN is typically 20 to 40% too narrow, by our tests, and can be under half the real one."]}, "run_times": {"this_property": ["Our DFT code, r²SCAN single point (8 atoms, 64 k-points): 6 s on 4 vCPUs (AMD EPYC).", "Our DFT code, HSE06 single point (8 atoms, 147 k-points): 24 s on 16 vCPUs (AMD EPYC).", "Our DFT code, r²SCAN single point with band energies (8 atoms, 128 k-points, bands at 4 k-points): 12 s on 4 vCPUs (Intel Xeon).", "Our DFT code, r²SCAN DFPT Γ-point phonons, permittivity and Born charges with their ground state (8 atoms, 144 k-points, 1,152-point k-mesh for the density and further k-points of its own for the field's response): 74 s on 16 vCPUs (AMD EPYC).", "pydefect, finite-size charge corrections, 4 runs: 2 to 3 s each on 4 vCPUs (AMD EPYC), summing to 11 s.", "Its runs, timed or not, include those on the perfect crystal, and any on an element, but not those behind its hull of competing phases."]}}